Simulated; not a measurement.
{"formula": "Y4GeSe2S", "space_group": "P2/m", "property": "optical response and colour of a metal", "method": {"name": "r²SCAN", "program": "dft", "known_error": "In our tests on 21 metals, its reflectance near 633 nm missed the measured one by 4 percentage points in the median, but by 19 to 28 in copper, TiN and AuAl₂, and in an earlier test by 38 in VN."}, "notes": ["The spectrum is that of independent particles, without local fields or spin–orbit coupling. The free electrons' damping isn't calculated, but taken as 0.1 eV. The transitions between bands are smeared by 0.1 eV, and their lifetimes, which would smooth peaks and dips, are left out.", "A reflectance is a flat surface's at normal incidence, and the colour is that of its mirror reflection in daylight. They and ε are means over polarisations. The film is free-standing and has that mean ε, and the sunlight is AM1.5G. The sphere is far smaller than the wavelength, and a value for a range is a mean over photon energy. The dip is the lowest clear local minimum from 390 to 750 nm, and its place is only rough.", "The lowest plasmon is taken as the first energy at which ε₁ rises through zero with an ε₂ under 2, or under 5 if that zero is sharp. The strongest peak of energy loss can lie far higher. Over 8 eV ε₁ often grazes zero, so the plasmon can be many eV wide, and another zero could have counted. Its energy hasn't been tested against measurement."], "values": {"unscreened_plasma_energy_of_free_electrons_eV": 4.17, "least_unscreened_plasma_energy_over_polarisations_eV": 3.71, "polarisation_of_plasmon_and_onset": "in the direction in which the crystal conducts best", "lowest_plasmon_eV": 16.71, "interband_onset_eV": null, "reflectance_percent": {"450 nm": 26, "550 nm": 28, "633 nm": 25, "650 nm": 24}, "permittivity_at_633_nm": {"ε1": 3.7, "ε2": 5.3}, "dip_in_reflectance": {"wavelength_nm": 720, "reflectance_percent": 21}, "interband_ε2": {"0.5 eV": 16, "0.75 eV": 11, "1 eV": 5.0, "1.25 eV": 4.3, "1.5 eV": 3.5, "2 eV": 5.3, "3 eV": 6.0, "5 eV": 6.3}, "colour_CIELAB": {"L*": 59, "a*": -3, "b*": 2, "C*": 3}, "sunlight_absorbed_by_an_opaque_piece_percent": 56, "daylight_through_a_10_nm_film_percent": 55, "width_of_hyperbolic_range_eV": 0.0, "absorption_of_a_small_sphere_in_water_um2_per_um3": {"400 to 700 nm": 18, "700 to 1350 nm": 19}, "mean_interband_ε2_from_800_to_2500_nm": 7.2}, "structure": {"cell": {"a": 6.999, "b": 4.058, "c": 7.094, "beta": 109.32}, "sites": [["Y", "2m", 0.2545, 0, 0.7673], ["Y", "2n", 0.2435, 0.5, 0.2353], ["Ge", "1a", 0, 0, 0], ["Se", "1f", 0, 0.5, 0.5], ["Se", "1g", 0.5, 0, 0.5], ["S", "1e", 0.5, 0.5, 0]], "relaxed_in": "r²SCAN", "starting_structure": "a calculated one from the Alexandria database"}, "ground_state": {"method": "r²SCAN", "program": "dft", "energy_above_hull_meV_per_atom": 8, "magnetic_order": "none"}, "notes_on_the_results": {"notes": ["The free electrons' plasma energy is 4.17 eV (4.6 at 11° from a, 4.2 along b and 3.7 at 31° from c). The plasmon is given for light polarised in the direction in which the crystal conducts best. That polarisation's ε₁ first rises through zero at 1.62 eV, but with an ε₂ of 2.7 that is too damped to count as a plasmon. With such a loss a zero counts only if its width is under a fifth of its energy, and this one's width is 0.38 eV. The lowest zero that is sharp, or has little loss, is the plasmon at 16.71 eV.", "Up to 8 eV, the mean ε₂ of the transitions between bands has local peaks of 6.3 at 3.1 eV and 8.2 at 5.6 eV. For light polarised in the direction in which the crystal conducts best, the ε₂ of the transitions between bands is already over 1 at 0.3 eV, the lowest energy that is looked at, so no onset is given. A clear window, in which it stays under 1 just above the plasmon, is looked for only where the plasmon lies under 5 eV.", "At 633 nm, depending on the polarisation, the reflectance runs from 21 to 28%, a contrast of 8 points by the unrounded values.", "Between 0.5 and 5 eV, a small sphere of it in water absorbs with its most prominent peak at 1.43 eV, where its cross-section for each volume is 39 μm² per μm³ and ε is −3.4 + 2.5i for the polarisation that absorbs most. The sphere's plasmon needs ε₁ near −3.5 and a small ε₂.", "From 7.02 eV to 7.60 eV, ε₁ is negative for one polarisation and positive for another, and that is the widest of several such stretches. But to count as hyperbolic it has to be larger in size than ε₂ in both, and no such range is 0.05 eV wide. Within that stretch it comes nearest at 7.33 eV, where ε is −0.31 + 6.3i along b and 0.30 + 6.2i at 8° from a."]}, "run_times": {"this_property": ["r²SCAN single point with independent-particle optics (8 atoms, 320 k-points, 160-point k-mesh for the optics, 123 bands, k·p interpolation between the k-points): 78 s on 4 vCPUs (AMD EPYC)."]}}